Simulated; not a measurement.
{"formula": "MgZn2CrN4", "space_group": "Pmn2_1", "property": "large polarons", "method": {"name": "r²SCAN, by Fröhlich's model and Feynman's solution of it, from the band masses, the Born charges and the vibrations at Γ", "program": "dft", "known_error": "In our tests on six simple semiconductors and halides, the electrons' coupling lay within 20% of the value that follows from measurements in five (listed by Devreese, arXiv:cond-mat/0004497) and was half of it in CuCl (whose measured phonon we took from memory), and holes, edges of d or f bands and compounds of Pb, Bi or Po weren't tested."}, "notes": ["Masses are in electron masses, at the polar phonons' energy from each band edge, and α is the Fröhlich coupling. The model leaves out short-range forces, which can trap a carrier whatever its α.", "Here k is in the reciprocal vectors of the cell that is given.", "The remaining notes are on the crystal's structure and ground state.", "The gap in r²SCAN is typically 20 to 30% too narrow, by our tests."], "caution": "Some of these results are doubtful; see the notes after them.", "structure": {"cell": {"a": 6.428, "b": 5.511, "c": 5.2}, "sites": [["Mg", "2a", 0, 0.1554, 0], ["Zn", "4b", 0.2466, 0.3306, 0.4927], ["Cr", "2a", 0, 0.8231, 0.4938], ["N", "2a", 0, 0.1247, 0.5963], ["N", "2a", 0, 0.8127, 0.1623], ["N", "4b", 0.223, 0.6769, 0.6069]], "relaxed_in": "r²SCAN", "starting_structure": "a calculated one from the Alexandria database"}, "values": {"electron_frohlich_coupling": null, "electron_polaron_binding_meV": null, "electron_polaron_mass_m_e": null, "hole_frohlich_coupling": 1.0, "hole_polaron_binding_meV": 74, "hole_polaron_mass_m_e": 1.4, "mean_longitudinal_polar_phonon_meV": 72}, "ground_state": {"method": "r²SCAN", "program": "dft", "energy_above_hull_meV_per_atom": 0, "magnetic_order": "none"}, "notes_on_the_results": {"notes": ["ε∞ is 7.69 and ε₀ is 15.2, and 1/ε∞ − 1/ε₀, as a mean over directions, is 0.0642. The longitudinal polar modes that screen most lie between 41 and 107 meV.", "Electrons, at the zone-boundary point k = (0.5, 0, 0.5): the conductivity mass is 1.8, and α uses ⟨√m⟩² = 2.2, over 2 bands. Summed over the polar modes, α is 1.34, and with a mean phonon of 72 meV the length √(ħ/2mω) is 4.9 Å. That is only a few atomic spacings, so the model's values are rough. The polaron is bound by 98.1 meV, and its mass is 2.5. With the band's anisotropy, the coupling is taken to add to the polaron's mass as α = 1.54 would in a round band. By direction and band, the masses run from about 0.97 to 13 or more, so one mass stands for them only roughly. None of these numbers for the electrons counts as a value, since in r²SCAN another valley at the zone-boundary point k = (0.5, 0.5, 0.5), or a flat stretch of the band, lies within 0.05 eV of their edge, and the model leaves that out.", "Holes, at the zone-boundary point k = (0, 0.5, 0): the conductivity mass is 1.2, and α uses ⟨√m⟩² = 1.2. Summed over the polar modes, α is 1.00, and with a mean phonon of 73 meV the length √(ħ/2mω) is 6.5 Å. The polaron is bound by 73.6 meV, and its mass is 1.4. Another valley at a point near k = (0, 0, 0.31), 0.14 eV further from the gap, is left out.", "With so narrow a calculated gap, ε∞ and a light band's mass can be far off, and the polarons' values with them."]}, "run_times": {"this_property": ["r²SCAN DFPT Γ-point phonons, permittivity and Born charges with their ground state (16 atoms, 96 k-points, further k-points of its own for the field's response): 42 s on 16 vCPUs (AMD EPYC).", "r²SCAN single point with band energies, 8 runs (16 atoms, 48 k-points): from 10 s (bands at 4 k-points) to 32 s (bands at 56 k-points) on 4 vCPUs (Intel Xeon), summing to 2.5 min.", "Together these used 21 vCPU-minutes."]}}